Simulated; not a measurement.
{"formula": "Sr2AlSbO6", "space_group": "Fm-3m", "property": "elastic stiffness", "method": {"name": "r²SCAN, from the stresses under strains of about 1% with the atoms relaxed, at 0 K", "program": "dft", "known_error": "In our tests of r²SCAN on semiconductors and insulators without moments, the bulk modulus was typically 6% from the measured one (167 crystals), and the shear modulus 4%, mostly too high (57)."}, "notes": ["The constants are the independent ones, in Voigt's notation.", "The first three moduli are a polycrystal's, as Hill's means of Reuss's and Voigt's bounds, and they give the sound speeds and the Debye temperature. The hydrostatic bulk modulus is a single crystal's, in the limit of zero pressure. The minimum conductivity is Cahill's estimate of what vibrations alone would carry in the same solid fully disordered, at high temperature, and isn't the crystal's.", "An elastically stable crystal can still have unstable vibrations.", "The values leave out spin–orbit coupling.", "The remaining notes are on the crystal's structure and ground state.", "The gap in r²SCAN is typically 20 to 30% too narrow, by our tests."], "structure": {"cell": {"a": 7.771}, "sites": [["Sr", "8c", 0.25, 0.25, 0.25], ["Al", "4a", 0, 0, 0], ["Sb", "4b", 0.5, 0.5, 0.5], ["O", "24e", 0.2464, 0, 0]], "relaxed_in": "r²SCAN", "starting_structure": "a calculated one from the Open Quantum Materials Database"}, "values": {"bulk_modulus_GPa": 177, "shear_modulus_GPa": 118, "young_modulus_GPa": 290, "poisson_ratio": 0.23, "elastically_stable": true, "elastic_constants_GPa": {"C11": 302, "C12": 115, "C44": 138}, "density_g_per_cm3": 5.94, "hydrostatic_bulk_modulus_GPa": 177, "bulk_modulus_bounds_GPa": [177, 177], "shear_modulus_bounds_GPa": [116, 120], "universal_anisotropy_index": 0.18, "bulk_over_shear_modulus": 1.5, "young_moduli_along_x_y_z_GPa": [239, 239, 239], "linear_compressibilities_along_x_y_z_per_TPa": [1.88, 1.88, 1.88], "longitudinal_sound_speed_km_per_s": 7.5, "transverse_sound_speed_km_per_s": 4.46, "mean_sound_speed_km_per_s": 4.93, "debye_temperature_K": 646, "minimum_lattice_thermal_conductivity_W_per_m_K": 1.8}, "ground_state": {"method": "r²SCAN", "program": "dft", "energy_above_hull_meV_per_atom": 0, "magnetic_order": "none"}, "run_times": {"this_property": ["r²SCAN relaxation in a fixed cell for the elastic constants (10 atoms, 6×6×6 k-mesh, 6 steps): 27 s on 16 vCPUs (Intel Xeon).", "r²SCAN relaxation in a fixed cell for the elastic constants (10 atoms, 6×6×6 k-mesh, 6 steps): 31 s on 4 vCPUs (Intel Xeon).", "Together these used 9.3 vCPU-minutes."]}}